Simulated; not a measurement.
{"formula": "TbNb6Sn6", "space_group": "P6/mmm", "property": "plasma frequency and Fermi velocity", "method": {"name": "r²SCAN", "program": "Our DFT code and BoltzTraP2 26.3.1", "known_error": "In our tests on 28 metals, its plasma frequencies missed the measured ones by 13% in the median and were mostly too high, most of all in the magnets Fe and FeSn, at 1.7 and 2.6 times the measured."}, "notes": ["BoltzTraP2 interpolated the bands from 180 irreducible k-points. The sums over the Fermi surface are at 300 K, without spin–orbit coupling. The plasma frequency is Drude's, unscreened. All electrons are taken to have one mean free path λ, which isn't calculated. Correlations that make electrons heavier are left out.", "The remaining notes are on the crystal's structure and ground state.", "Tb is calculated as trivalent, with its 4f electrons held in the core, so their moment and levels are left out. Its PAW file is pslibrary's, regenerated with an added f projector that was set by agreement with VASP.", "The ground state's values with spin–orbit coupling are our DFT code's without it, plus the changes that VASP finds in r²SCAN, since our DFT code can't add it with our PAW files that hold 4f electrons in the core."], "structure": {"cell": {"a": 5.779, "c": 9.615}, "sites": [["Tb", "1a", 0, 0, 0], ["Nb", "6i", 0.5, 0, 0.2496], ["Sn", "2c", "1/3", "2/3", 0], ["Sn", "2d", "1/3", "2/3", 0.5], ["Sn", "2e", 0, 0, 0.3252]], "relaxed_in": "r²SCAN", "starting_structure": "a measured one from the Crystallography Open Database"}, "values": {"plasma_frequency_eV": 2.21, "rms_fermi_velocity_1e5_m_per_s": 4.71, "resistivity_times_mean_free_path_1e-16_ohm_m2": 50.6, "lowest_plasma_frequency_eV": 1.92, "highest_plasma_frequency_eV": 2.33, "resistivity_times_mean_free_path_along_best_axis_1e-16_ohm_m2": 45.6, "resistivity_times_mean_free_path_along_worst_axis_1e-16_ohm_m2": 65.1}, "ground_state": {"method": "r²SCAN", "program": "our DFT code", "energy_above_hull_meV_per_atom": 0, "magnetic_order_without_4f_moments": "none"}, "notes_on_the_results": {"notes": ["The plasma frequency is 2.33 eV in the ab plane and 1.92 along c, with a root mean square of 2.21. On their own k-mesh, these sums have 0.18 states per eV and atom at the Fermi level.", "The resistivity times λ is 45.6 × 10⁻¹⁶ Ω m² in the ab plane and 65.1 along c, with a harmonic mean of 50.6."]}, "run_times": {"this_property": ["Our DFT code, r²SCAN single point with band energies (13 atoms, 196 k-points, bands at 30 k-points): 16 s on 4 vCPUs (AMD EPYC).", "Our DFT code, r²SCAN single point with band energies, 4 runs (13 atoms, 196 k-points): from 10 s (bands at 180 k-points) to 29 s (bands at 320 k-points) on 16 vCPUs (AMD EPYC), summing to 85 s.", "BoltzTraP2, band interpolation and Boltzmann transport, 3 runs (13 atoms): from 2 s (7 bands, 30 irreducible k-points) to 3 s (8 bands, 180 irreducible k-points) on 4 vCPUs (AMD EPYC), summing to 7 s.", "Together these used 24 vCPU-minutes."]}}